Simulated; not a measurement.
{"formula": "K2NiP2", "space_group": "Cmcm", "property": "spin–orbit splittings at the band edges", "method": {"name": "r²SCAN with spin–orbit coupling", "program": "dft", "known_error": "In our tests on 11 semiconductors with no atom heavier than tellurium, r²SCAN's split-off energies were typically 5% under the measured ones (in Carrier and Wei, arXiv:cond-mat/0403409), while its gaps are usually too narrow, and its spin splittings have had only one test against measurement (Sakano et al., arXiv:1205.3005)."}, "notes": ["The bands, and so the gap, were made self-consistent with spin–orbit coupling, with no atom moved.", "The crystal has an inversion, which with time reversal keeps every level twofold, so no band's spins are split.", "Coordinates of k are in the reciprocal axes of the conventional cell."], "structure": {"cell": {"a": 6.407, "b": 13.724, "c": 5.55}, "sites": [["K", "4c", 0, 0.2125, 0.25], ["K", "4c", 0, 0.5843, 0.25], ["Ni", "4a", 0, 0, 0], ["P", "8g", 0.1698, 0.8998, 0.25]], "relaxed_in": "r²SCAN", "starting_structure": "a measured one from the Crystallography Open Database"}, "values": {"r²SCAN_gap_without_the_coupling_eV": 0.72, "r²SCAN_gap_with_the_coupling_eV": 0.72, "valence_top_at": "zone-boundary point k = (0, 1, 0)", "conduction_bottom_at": "near k = (0.56, 0.01, 0.31)", "valence_spin_splitting_meV": 0, "valence_spin_splitting_coefficient_α_eV_Å": 0, "conduction_spin_splitting_meV": 0, "conduction_spin_splitting_coefficient_α_eV_Å": 0}, "ground_state": {"method": "r²SCAN", "program": "dft", "energy_above_hull_meV_per_atom": 0, "magnetic_order": "none"}, "notes_on_the_results": {"notes": ["Without the coupling, neither edge is a threefold level that lies clear of the other bands, so no split-off energy is given.", "The remaining notes are on the crystal's structure and ground state.", "At its size, the gap in r²SCAN is typically 20 to 40% too narrow, by our tests, and can be under half the real one."]}, "run_times": {"this_property": ["r²SCAN+SOC single point with band energies (10 atoms, 75 k-points, with a search for the band edges over many further k-points): 12 s on 16 vCPUs (AMD EPYC)."]}}